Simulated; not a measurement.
{"formula": "BaCaHgP2", "space_group": "Cmc2_1", "property": "refractive index and optical absorption", "method": {"name": "r²SCAN+rVV10 by independent particles, moved to HSE06's gap, without excitons, local fields, phonons or spin–orbit coupling", "program": "dft", "known_error": "In our tests on 54 crystals with direct gaps over 1.2 eV, it missed the refractive index measured below the gap by 3% on average, while Abbe numbers were about a quarter too high, and absorption near the edge was often only half the measured."}, "notes": ["If p, d or f levels of Hg form a band edge, spin–orbit coupling mixes them, which can brighten a weak or forbidden transition, though not one that parity forbids, and can shrink the spread between polarisations.", "The onsets share the error of HSE06's gap. In our tests on 150 semiconductors to which it gave 1 to 4 eV, HSE06 missed the measured gap by 0.3 eV on average, and was up to about 1 eV too narrow in ionic ones.", "The remaining notes are on the crystal's structure and ground state.", "Without spin–orbit coupling, a narrow gap in r²SCAN+rVV10 of a compound of Sb, Te, Hg or Tl can be too wide as well as too narrow."], "caution": "Some of these results are doubtful; see the notes after them.", "structure": {"cell": {"a": 4.313, "b": 17.364, "c": 6.956}, "sites": [["Ba", "4a", 0, 0.1981, 0], ["Ca", "4a", 0, 0.0262, 0.3139], ["Hg", "4a", 0, 0.4031, 0.1472], ["P", "4a", 0, 0.1668, 0.5315], ["P", "4a", 0, 0.4446, 0.5251]], "relaxed_in": "r²SCAN+rVV10", "starting_structure": "a calculated one from the Open Quantum Materials Database"}, "values": {"refractive_index_at_long_wavelengths": 3.15, "electronic_permittivity": 9.92, "refractive_index_at_589_nm": 3.78, "refractive_index_at_589_nm_by_polarisation": {"along a": 3.85, "along b": 3.91, "along c": 3.6}, "birefringence_at_long_wavelengths": 0.137, "birefringence_at_589_nm": 0.315, "abbe_number": null, "onset_of_direct_absorption_at_1_per_μm_eV": 1.42, "onset_above_band_gap_eV": 0.25, "onset_of_direct_absorption_at_10_per_μm_eV": 2.19, "direct_absorption_at_589_nm_per_μm": 9.3, "efficiency_of_an_ideal_solar_cell_0.5_μm_thick_by_direct_absorption_percent": 26.3}, "ground_state": {"method": "r²SCAN+rVV10", "program": "dft", "energy_above_hull_meV_per_atom": 0, "magnetic_order": "none"}, "notes_on_the_results": {"notes": ["Every transition is moved up by 0.36 eV, which makes the least direct gap 1.18 eV, as in HSE06. That is also its band gap.", "The transition across r²SCAN+rVV10's least direct gap, at Γ, is weak: its Kane energy 2|p|²/m is 0.59 eV, as a mean over polarisations (1.8 along a, 0.00 along b and 0.00 along c). The first transition at that point whose mean Kane energy is 1 eV or more lies 0.17 eV higher.", "Some polarisation reaches 1 per μm at 1.37 eV, and at 1.69 eV all of them do, a spread of 0.32 eV. By axis, it is first reached at 1.69 eV along a, 1.62 eV along b and 1.37 eV along c.", "Up to 8 eV, the mean ε₂, smoothed by 0.1 eV, has a peak of 15 at 3.0 eV.", "Light of 589 nm lies above the direct gap, so the index there is the real part of a complex one, which we haven't tested and which can change fast with the wavelength. The mean index rises by 0.4788 from 656 to 486 nm, for an Abbe number of 5.8, which doesn't count, since the crystal absorbs at or near those wavelengths.", "Sunlight (AM1.5G) offers 41.2 mA/cm² above the band gap of 1.18 eV, of which a film 500 nm thick on a mirror, with no reflection at its front, absorbs 32.6. With only the radiative loss of a perfect absorber with that gap, a film's efficiency would be 26.3%."]}, "run_times": {"this_property": ["HSE06 single point with band energies (10 atoms, 80 k-points, bands at 1 k-point): 46 s on 16 vCPUs (Intel Xeon).", "r²SCAN+rVV10 single point with independent-particle optics (10 atoms, 120 k-points, 118 bands, k·p interpolation between the k-points): 93 s on 4 vCPUs (Intel Xeon).", "r²SCAN+rVV10 single point with independent-particle optics (10 atoms, 120 k-points, 1 k-point for the optics, 36 empty bands): 67 s on 4 vCPUs (Intel Xeon).", "Together these used 23 vCPU-minutes."]}}